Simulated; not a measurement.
{"formula": "TlMnVBr6", "space_group": "C2", "property": "electric field gradients and quadrupole couplings", "method": {"name": "r²SCAN+U+rVV10 (U = 1.7 eV on Mn and 1 eV on V)", "program": "dft", "known_error": "In our tests on 74 crystals, none a known magnet or with a U, 83 quadrupole couplings lay typically 10% from the measured ones, but small ones can be far off, and in four salts with nearly degenerate d orbitals Fe's Mössbauer splittings were mostly 1.6 to 3 times too large."}, "notes": ["The gradients are for atoms at rest. Vzz is the tensor's principal value of largest size. A coupling is the size of eQVzz/h, for the isotope's tabulated quadrupole moment Q (Stone, IAEA, INDC(NDS)-0833, 2021). A site's number counts its element's sites in the structure's order.", "Spin–orbit coupling is left out, which can move the gradients at and beside Tl. In our tests it moved some heavy elements' by next to nothing, and Bi's in Bi₂Se₃ by over half.", "We haven't compared a gradient at Tl with measurement, so the known error doesn't cover it.", "The gradients are those of the magnetic state, whose order, uneven filling of the orbitals or slight distortion can give a site a gradient or an asymmetry that the structure's symmetry forbids. Where it makes a site's atoms differ, the largest is given. An NQR line leaves out the hyperfine field of that order, which would split it.", "The remaining notes are on the crystal's structure and ground state.", "In our tests on five chlorides and bromides, the gap in r²SCAN with a U was up to 1.5 eV too narrow.", "r²SCAN+U+rVV10 can choose the wrong magnetic order, or give one to a crystal that really has none.", "With a U, an order of the d orbitals can distort a crystal far more than it really does."], "caution": "Some of these results are doubtful; see the notes after them.", "values": {"sites": {"Tl": {"Vzz_1e21_V_per_m2": -4.13, "asymmetry": 0.31}, "Mn": {"Vzz_1e21_V_per_m2": 0.55, "asymmetry": 0.58, "isotope": "55Mn", "quadrupole_coupling_size_MHz": 4.37, "highest_NQR_line_MHz": 1.24}, "V": {"Vzz_1e21_V_per_m2": 6.21, "asymmetry": 0.9, "isotope": "51V", "quadrupole_coupling_size_MHz": 7.81, "highest_NQR_line_MHz": 1.53}, "Br1": {"Vzz_1e21_V_per_m2": -18.8, "asymmetry": 0.8, "Vzz_axis": "at 87° to its shortest bond (to V)", "isotope": "79Br", "quadrupole_coupling_size_MHz": 140, "highest_NQR_line_MHz": 77.1}, "Br2": {"Vzz_1e21_V_per_m2": -15.9, "asymmetry": 0.92, "Vzz_axis": "at 87° to its shortest bond (to V)", "isotope": "79Br", "quadrupole_coupling_size_MHz": 119, "highest_NQR_line_MHz": 67.2}, "Br3": {"Vzz_1e21_V_per_m2": -17.6, "asymmetry": 0.76, "Vzz_axis": "at 89° to its shortest bond (to V)", "isotope": "79Br", "quadrupole_coupling_size_MHz": 131, "highest_NQR_line_MHz": 71.6}}}, "structure": {"cell": {"a": 6.808, "b": 11.772, "c": 7.001, "beta": 90.7}, "sites": [["Tl", "2a", 0, 0, 0], ["Mn", "2b", 0, 0.3319, 0.5], ["V", "2b", 0, 0.6676, 0.5], ["Br", "4c", 0.1222, 0.5058, 0.7166], ["Br", "4c", 0.1775, 0.8084, 0.715], ["Br", "4c", 0.1962, 0.1814, 0.7136]], "relaxed_in": "r²SCAN+U+rVV10 (U = 1.7 eV on Mn and 1 eV on V)", "starting_structure": "a calculated one from the Alexandria database"}, "ground_state": {"method": "r²SCAN+U+rVV10", "program": "dft", "energy_above_hull_meV_per_atom": 43, "magnetic_order": "ferromagnetic", "kind_of_order_is_decided_in_this_method": false}, "notes_on_the_results": {"notes": ["By Löwdin's projections, Br1's p orbital along the axis of Vzz holds 1.93 electrons, and the two across it 1.77 each on average; Br2's p orbital along the axis of Vzz holds 1.91 electrons, and the two across it 1.77 each on average; Br3's p orbital along the axis of Vzz holds 1.93 electrons, and the two across it 1.77 each on average. These counts move charge from anions to cations, so they compare only between sites with like neighbours, and to about 0.03 electron. In our tests an imbalance of under 0.2 electron followed the gradient poorly.", "Where the asymmetry is near 1, Vzz's sign and axis say little.", "The remaining notes are on the crystal's structure and ground state.", "The crystal's relaxation began in space group P312 with 9 atoms in the primitive cell, and didn't keep that symmetry.", "The magnetic order is undecided, since the lowest states are too close to rank with confidence.", "The gap depends on the order: in r²SCAN+U+rVV10 and on the same k-points, another state, with opposed spins and no net moment, has a gap that is 0.25 eV wider.", "The electrons with a U may settle in several states, and this is the lowest that a search found in this cell."]}, "run_times": {"this_property": ["r²SCAN+U+rVV10 single point with electric field gradients (9 atoms, 192 k-points, spin-polarised): 62 s on 16 vCPUs (Intel Xeon).", "r²SCAN+U+rVV10 single point (9 atoms, 192 k-points, spin-polarised): 80 s on 16 vCPUs (Intel Xeon).", "Together these used 38 vCPU-minutes."]}}